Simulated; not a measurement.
{"formula": "Fe6B2P", "space_group": "Immm", "property": "electric field gradients and quadrupole couplings", "method": {"name": "r²SCAN", "program": "dft", "known_error": "In our tests on 74 crystals, none a known magnet or with a U, 83 quadrupole couplings lay typically 10% from the measured ones, but small ones can be far off, and in four salts with nearly degenerate d orbitals Fe's Mössbauer splittings were mostly 1.6 to 3 times too large."}, "notes": ["The gradients are for atoms at rest. Vzz is the tensor's principal value of largest size. A coupling is the size of eQVzz/h, for the isotope's tabulated quadrupole moment Q (Stone, IAEA, INDC(NDS)-0833, 2021). A site's number counts its element's sites in the structure's order.", "The gradients are those of the magnetic state, whose order, uneven filling of the orbitals or slight distortion can give a site a gradient or an asymmetry that the structure's symmetry forbids. Where it makes a site's atoms differ, the largest is given. An NQR line leaves out the hyperfine field of that order, which would split it.", "The remaining notes are on the crystal's structure and ground state.", "r²SCAN puts the magnetic metals Cr, Fe and Co too low in energy beside many of their compounds, so one that has been made can seem unstable, most of all where that element is among its competing phases.", "r²SCAN can give a metal moments that are too large, or that the real one lacks, and can choose the wrong order."], "caution": "Some of these results are doubtful; see the notes after them.", "structure": {"cell": {"a": 6.619, "b": 6.907, "c": 7.773}, "sites": [["Fe", "8l", 0, 0.2908, 0.2449], ["Fe", "8m", 0.2007, 0, 0.1748], ["Fe", "8n", 0.2868, 0.3081, 0], ["B", "4g", 0, 0.1364, 0], ["B", "4i", 0, 0, 0.3821], ["P", "2b", 0, 0.5, 0.5], ["P", "2d", 0.5, 0, 0.5]], "relaxed_in": "r²SCAN", "starting_structure": "a calculated one from the Alexandria database"}, "values": {"sites": {"Fe1": {"Vzz_1e21_V_per_m2": 1.82, "asymmetry": 0.83}, "Fe2": {"Vzz_1e21_V_per_m2": 3.16, "asymmetry": 0.57}, "Fe3": {"Vzz_1e21_V_per_m2": 3.23, "asymmetry": 0.49}, "B1": {"Vzz_1e21_V_per_m2": 0.86, "asymmetry": 0.2, "Vzz_axis": "along b (towards a neighbouring B)", "isotope": "11B", "quadrupole_coupling_size_MHz": 0.845, "highest_NQR_line_MHz": 0.425}, "B2": {"Vzz_1e21_V_per_m2": 0.15, "asymmetry": 0.72, "Vzz_axis": "along b", "isotope": "11B", "quadrupole_coupling_size_MHz": 0.151, "highest_NQR_line_MHz": 0.082}, "P1": {"Vzz_1e21_V_per_m2": 2.64, "asymmetry": 0.66}, "P2": {"Vzz_1e21_V_per_m2": 3.53, "asymmetry": 0.51}}}, "ground_state": {"method": "r²SCAN", "program": "dft", "energy_above_hull_meV_per_atom": 104, "magnetic_order": "ferromagnetic"}, "notes_on_the_results": {"notes": ["By Löwdin's projections, B1's p orbital along the axis of Vzz holds 0.83 electrons, and the two across it 1.04 each on average; B2's p orbital along the axis of Vzz holds 1.01 electrons, and the two across it 0.97 each on average. These counts move charge from anions to cations, so they compare only between sites with like neighbours, and to about 0.03 electron. In our tests such counts followed large changes of a gradient, but not always those of about 10%.", "At Fe1, Fe2, Fe3, P1 and P2, a coarser mesh of k-points may change the gradient by up to a quarter, or by 0.04 × 10²¹ V/m² where it is small.", "Where the asymmetry is near 1, Vzz's sign and axis say little."]}, "run_times": {"this_property": ["r²SCAN single point with electric field gradients, 2 runs (18 atoms, spin-polarised): 63 s (8×8×8 k-mesh) and 1.8 min (1,008 k-points) on 16 vCPUs (Intel Xeon).", "r²SCAN single point (18 atoms, 8×8×8 k-mesh, spin-polarised): 80 s on 16 vCPUs (Intel Xeon).", "Together these used 67 vCPU-minutes."]}}